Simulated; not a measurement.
{"formula": "YH3", "space_group": "P-3c1", "property": "relaxed structure and formation energy", "method": {"name": "r²SCAN", "program": "dft", "known_error": "On compounds other than oxides and halides in our tests, it missed measured formation enthalpies by 0.06 eV per atom and volumes by 1.6% on average. Its competing phases and elements may have used one too. Put on one zero, their energies agreed within 0.13 meV per atom in nine of ten, but about one magnetic run in fifty ended in another state."}, "notes": ["The hull is built from a list of measured and predicted phases of these elements, in the same method. Most of those were relaxed by a learned potential and then loosely by DFT, which in a few left the potential's cell as it was.", "In our tests the cohesive energies of 22 transition metals missed by 0.4 eV per atom on average, and a compound carries its elements' errors in proportion.", "The formation energy leaves out zero-point energy, which matters with so much hydrogen.", "A label such as H1 counts that element's sites, in the structure's order.", "The formation energy is relative to hcp Y (ferromagnetic in r²SCAN, unlike the real metal; the moments lower that metal by about 40 meV per Y atom) and H₂ molecules."], "caution": "Some of these results are doubtful; see the notes after them.", "structure": {"cell": {"a": 6.333, "c": 6.608}, "sites": [["Y", "6f", 0.3374, 0, 0.25], ["H", "2a", 0, 0, 0.25], ["H", "4d", "1/3", "2/3", 0.1887], ["H", "12g", 0.0315, 0.3526, 0.9091]], "relaxed_in": "r²SCAN", "before_relaxation": {"source": "a measured one, of the deuterated compound, from the Crystallography Open Database", "space_group": "P-3c1", "cell": {"a": 6.34, "c": 6.6}, "sites": [["Y", "6f", 0.3333, 0, 0.25], ["H", "2a", 0, 0, 0.25], ["H", "4d", "1/3", "2/3", 0.1667], ["H", "12g", 0.028, 0.356, 0.904]]}}, "values": {"formation_energy_eV_per_atom": -0.713, "energy_above_hull_meV_per_atom": 0, "cohesive_energy_eV_per_atom": 3.5, "band_gap_eV": 0.07, "gap_is_direct": true, "least_direct_gap_eV": 0.07, "density_g_per_cm3": 3.99, "volume_Å3_per_atom": 9.56, "magnetic_order": "none", "dimensions_of_bonding": 3, "is_polar": false, "nearest_neighbours_Å": {"H–H": 2.13, "Y–H": 2.14}, "neighbours": {"Y": "11 H at 2.14 to 2.52 Å and 6 Y (4 at 3.63 and 2 at 3.70 Å)", "H1": "3 Y at 2.14 Å", "H2": "3 Y at 2.14 Å", "H3": "1 H at 2.13 Å and 4 Y at 2.25 to 2.52 Å"}, "lowest_mixture_of_other_formulas": [{"formula": "Y2H5", "space_group": "I4_1/amd", "share_of_atoms": 0.875, "formation_energy_eV_per_atom": -0.733, "structure_is_by_analogy": true}, {"formula": "H2", "share_of_atoms": 0.125}], "energy_above_that_mixture_meV_per_atom": -72}, "measured": ["Measured at an unlisted temperature: a = 6.340 Å and c = 6.600 Å (Kristallografiya 17, 404, 1972; COD 1527835). That crystal had deuterium in place of hydrogen. The relaxed volume is 0.1% smaller. In the measured cell, the relaxed fractional coordinates put every atom but H within 0.03 Å of its measured place, and every H within 0.15 Å.", "The measured optical gap is 2.63 eV, with a fundamental gap thought to be 1–1.8 eV lower, at an unstated temperature, by optical reflectance and transmittance, on a film, taken here to be of the form with space group P-3c1 (Gogh et al., Physical Review B, 2001).", "Measured: band gap 2.6 eV (hexagonal).", "Measured: band gap 2.45 eV.", "Measured: density 3.946 g/cm³ (hexagonal).", "Measured: formation enthalpy -64 kcal/mol, or -0.694 eV/atom (298.15 K).", "Measured: formation enthalpy -64 kcal/mol (298.15 K).", "Measured: formation enthalpy -265.7 kJ/mol (hexagonal, 298 K).", "Measured: optical gap 2.63 eV (hexagonal).", "Measured: optical gap 2.8 eV.", "Measured: volume 9.57 Å³/atom (diffraction)."], "notes_on_the_results": {"notes": ["DFT reaches this structure both by itself and after a learned potential has taken the relaxation's first steps. Its relaxation looked for no distortion of lower symmetry, except any that an order of spins or orbitals brings. A separate calculation of its harmonic phonons, in the same method, gave an imaginary mode. That may mean that the crystal would distort at 0 K, but in a metal or a magnet it can also be only an error of that calculation. These values are for the structure as given.", "With a gap as narrow as this crystal's, r²SCAN can put the wrong valley lowest, as it does in Ge.", "Through its 11 H, Y shares faces with 6 Y, and edges with 6 Y.", "Another structure of this formula, one from the Materials Project in space group P6_3cm, is level with the crystal, and has nearly the same volume.", "No moments survive from a start with parallel spins.", "The band gap is direct, at Γ.", "In r²SCAN, a gap as narrow as this crystal's is often half the real one, or less."]}, "run_times": {"relaxation_and_ground_state": ["r²SCAN single point, 3 runs (24 atoms): from 6 s (48 k-points, spin-polarised) to 10 s (4×4×4 k-mesh, spin-polarised) on 4 vCPUs (AMD EPYC), summing to 23 s.", "r²SCAN single point, 2 runs (24 atoms): 6 s (144 k-points, spin-polarised, light settings) and 8 s (486 k-points) on 16 vCPUs (AMD EPYC).", "r²SCAN relaxation, 2 runs (24 atoms): 5 s (100 k-points, 4 steps) and 9 s (180 k-points, 6 steps) on 16 vCPUs (AMD EPYC).", "r²SCAN single point with band energies, 2 runs (24 atoms, 243 k-points): 4 s (bands at 3 k-points) and 8 s (bands at 120 k-points) on 16 vCPUs (AMD EPYC).", "Together these used 12 vCPU-minutes."]}}